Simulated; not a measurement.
{"formula": "Cs4Na2BiP", "space_group": "P-6m2", "property": "effective masses", "method": {"name": "r²SCAN+rVV10 without spin–orbit coupling or phonons, as the bare bands' conductivity masses, averaged over each edge's carriers at 300 K", "program": "The DFT code and BoltzTraP2 26.3.1"}, "notes": ["A carrier's mass is the harmonic mean over directions.", "The distance to the next band is the least at one k-point, among the states within 0.1 eV of the edge.", "Spin–orbit coupling splits a degenerate valence top, and can make the holes' density-of-states mass lighter.", "The remaining notes are on the crystal's structure and ground state.", "The ground state's two gaps alone don't show whether spin–orbit coupling has inverted the bands.", "Without spin–orbit coupling, the gap in r²SCAN+rVV10 of a compound of Pb, Bi or Po can be far wider than the real one, as it is in PbTe and Bi₂Te₃.", "With spin–orbit coupling a gap in r²SCAN+rVV10 is usually too narrow, unless the bands are inverted, so it needn't be nearer the real one than the gap without."], "caution": "Some of these results are doubtful; see the notes after them.", "structure": {"cell": {"a": 5.603, "c": 12.236}, "sites": [["Cs", "2g", 0, 0, 0.3469], ["Cs", "2h", "1/3", "2/3", 0.1742], ["Na", "1e", "2/3", "1/3", 0], ["Na", "1f", "2/3", "1/3", 0.5], ["Bi", "1a", 0, 0, 0], ["P", "1d", "1/3", "2/3", 0.5]], "relaxed_in": "r²SCAN+rVV10", "starting_structure": "a calculated one from the Open Quantum Materials Database"}, "values": {"electron_mass_mₑ": 0.18, "electron_masses_by_direction_mₑ": {"in the ab plane": 0.16, "along c": 0.24}, "electron_density_of_states_mass_mₑ": 0.18, "effective_density_of_conduction_states_at_300_K_per_cm3": 1.8e+18, "conduction_bottom_at": "Γ", "distance_to_the_next_conduction_band_eV": 1.39, "hole_mass_mₑ": 3.8, "hole_masses_by_direction_mₑ": {"in the ab plane": 3.8, "along c": 3.8}, "hole_density_of_states_mass_mₑ": 7.0, "effective_density_of_valence_states_at_300_K_per_cm3": 4.6e+20, "valence_top_at": "Γ", "distance_to_the_next_valence_band_eV": 0.0}, "ground_state": {"method": "r²SCAN+rVV10", "program": "dft", "energy_above_hull_meV_per_atom": 44, "magnetic_order": "none"}, "notes_on_the_results": {"notes": ["Spin–orbit coupling, which is left out, takes much of HSE06's gap, so the real masses may be far from these, and even several times lighter.", "Two bands meet at the valence top, to within 5 meV.", "Spin–orbit coupling may invert these bands, which would make these masses false."], "on_the_method": {"known_error": "We have no test on bands as narrow as its holes', whose masses depend strongly on the functional, and whose real carriers often hop as small polarons."}}, "run_times": {"this_property": ["r²SCAN+rVV10 single point with band energies, 2 runs (8 atoms, 108 k-points): 15 s (bands at 30 k-points) and 16 s (bands at 23 k-points) on 4 vCPUs (Intel Xeon).", "r²SCAN+rVV10 single point with band energies, 4 runs (8 atoms, 108 k-points): from 11 s (bands at 51 k-points) to 41 s (bands at 320 k-points) on 16 vCPUs (Intel Xeon), summing to 99 s.", "BoltzTraP2, band interpolation and Boltzmann transport (8 atoms, 6 bands, 203 irreducible k-points): 21 s on 4 vCPUs (AMD EPYC).", "Together these used 30 vCPU-minutes."]}}